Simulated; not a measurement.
{"property": "adsorption energy", "adsorbate": "ZnMe2", "adsorbate_name": "dimethylzinc", "adsorbate_formula": "C2H6Zn", "surface": "α-quartz SiO₂(0001) with 9.7 geminal silanols per nm²", "series": ["Adsorption of ZnMe2 on hydroxylated SiO₂, changing its form and face"], "definition": "The energy of the slab with one adsorbate, less those of the relaxed clean slab and the free adsorbate, so that a negative one means binding. It has no zero-point, thermal or spin–orbit term.", "method": "Plane-wave PAW DFT, with a dipole correction and Gaussian smearing of 0.01 eV, extrapolated to none. r²SCAN+rVV10 relaxed the slabs at a cutoff of 570 eV with the Γ point. rev-vdW-DF2, RPBE-D3, HSE06-D3 and ωB97M-V are self-consistent single points on those structures, at 510 eV (570 for ωB97M-V). D3 is the dftd3 library's, with zero damping for RPBE and Becke–Johnson damping for HSE06. The free adsorbate is in a box, at Γ, relaxed from a conformer that the learned potential OrbMol chose. The DFT code's cutoffs are the middle of a smooth edge, and its single points have its search for lower electronic states. The slab's runs have no spin, and that with the adsorbate was tested for a magnetic state.", "slab": "The slab was cut from the bulk crystal, with five planes of Si. Its lowest layers are held at the bulk's places, and their cut bonds are capped with OH. Its top was annealed with the learned potential PET-MAD-S 1.6, and r²SCAN+rVV10 then chose among several forms. Its cell has 35 Si, 84 O and 28 H, and one adsorbate on one side, which is 0.70 per nm².", "search": "The learned potential PET-MAD with D3 proposed poses from 80 starts and 48 further moves. DFT took a few steps in 10 trials, and went on to relax 4. The search was for the whole molecule, and didn't look for its reactions, whose products may lie much lower. Starts were put in contact, so a barrier may lie between the gas and a structure here.", "known_errors": "Against 14 measured energies of small molecules on hydroxylated silica, r²SCAN+rVV10 failed our check. It missed them by 0.51 eV on average (95% of their mean), mostly binding too strongly, and changes between like cases by 0.30 eV (326%). The other methods' errors in the energies were 83% in rev-vdW-DF2, 78% in RPBE-D3, 101% in HSE06-D3 and 93% in ωB97M-V. All but one of those cases set a powder against the best site of a small patch of glass, which has deep hollows and strained Si. They leave out additions across a Si–O bond, by a rule made after the first results. On quartz, the one crystal, r²SCAN+rVV10's error was 5%. None of those adsorbates had Zn. In 76 adsorptions of molecules on silicon and, less often, its oxide and nitride, mostly weak ones, the mean differences from our values corrected to CCSD(T) were 8% (0.05 eV) for r²SCAN+rVV10, 10% for rev-vdW-DF2, 12% for ωB97M-V, 15% for RPBE-D3 and 17% for HSE06-D3. In 70 random cases, two searches that were at least as thorough as this one differed by over 0.05 eV in five (by up to 1.2 eV, or about 50%), and in a sixth only one of them found a minimum with the molecule whole. So a lower structure is missed in a few per cent or more. In 25 cases, 1.3 to 2 times the area moved the energy by 0.02 eV on average (1%), and 0.19 at most. In 27 cases on nine crystalline faces, a slab half as thick again moved it by 0.01 eV on average (1%) and 0.08 at most, but on rutile TiO₂(110) the thickness moved it by up to 0.3 eV (12%).", "adsorption_energy_eV": {"r²SCAN+rVV10": -0.45, "rev-vdW-DF2": -0.3, "RPBE-D3": -0.36, "HSE06-D3": -0.4, "ωB97M-V": -0.43}, "agreement": "The 5 functionals agree on the sign. They span 0.15 eV, or 33% of r²SCAN+rVV10's value.", "in_r²SCAN+rVV10": {"geometry": {"about": "A bond here is a distance within 0.4 Å of the sum of two covalent radii, or 0.3 Å with H.", "binding": "No atom of it is within bonding distance of the surface, and it has no ordinary hydrogen bond.", "pair_that_comes_nearest_to_a_bond_ang": {"adsorbate Zn to surface O": 2.75}, "height_of_its_lowest_C_over_the_outermost_O_ang": 2.33, "its_most_changed_bonds_free_and_adsorbed_ang": {"Zn–C": [[1.914, 1.928], [1.914, 1.925]]}, "largest_move_in_the_slab_but_for_H_ang": {"O": 0.04}, "shortest_distance_to_its_periodic_images_ang": 7.93}, "parts_of_the_energy_eV": {"straining_the_slab": 0.02, "straining_the_adsorbate": 0.01, "joining_the_two_in_those_shapes": -0.48}, "rVV10's_term_within_the_whole_eV": -0.23, "bader_charges_e": {"net_on_the_adsorbate's_atoms": 0.0}, "dipole_of_the_free_adsorbate_debye": 0.0, "shift_of_the_vacuum_level_on_adsorption_eV": 0.08, "other_relaxed_structures": [{"binding": "No atom of it is within bonding distance of the surface, and it has no ordinary hydrogen bond.", "energy_from_the_same_zero_eV": -0.42}], "structure": {"about": "In Å, from the slab's nearest atom, with z along the outward normal.", "cell_ang": [[12.878, 0.0, 0.0], [-6.439, 11.153, 0.0], [0.0, 0.0, 30.0]], "adsorbate": ["Zn -3.92 -1.37 2.30", "C -5.36 -2.63 2.45", "H -5.97 -2.66 1.54", "H -6.04 -2.40 3.28", "H -4.98 -3.65 2.62", "C -2.45 -0.12 2.27", "H -2.61 0.71 2.96", "H -1.50 -0.60 2.54", "H -2.33 0.31 1.27"], "nearest_atoms_of_the_slab": ["H 0.00 0.00 0.00", "H -5.94 -0.41 0.02", "H -2.20 2.79 0.10", "O -4.98 -0.21 0.04", "H -1.28 -1.96 0.10", "O -3.33 -2.35 -0.23", "O -2.79 -0.20 -1.45", "H -3.74 -3.23 -0.08", "H -4.63 1.58 -0.04", "H -4.98 -5.16 0.08", "O -0.32 -1.78 0.08", "H -8.27 -1.61 -0.04", "O -4.03 -4.96 0.05", "O -6.45 -3.37 -1.44", "O -8.62 -3.37 0.06", "O -1.25 3.00 0.07", "Si -4.04 -1.09 -0.98", "O 0.42 0.85 -0.23", "O -4.21 2.44 -0.24", "O -7.87 -0.74 -0.24", "Si -7.70 -4.27 -0.94", "Si -0.34 2.10 -0.94", "O -6.96 -5.52 -0.24"]}}, "orbital_levels_from_the_vacuum_eV": {"about": "A thin slab's edges differ from a thick crystal's, and may be those of either face. An empty level within 1.2 eV of the vacuum is left out.", "r²SCAN+rVV10": {"clean_slab_over_the_whole_zone": {"highest_filled": -8.37, "lowest_empty": -1.91}, "free_adsorbate": {"highest_filled": -6.28}, "with_the_adsorbate_on_the_mesh": {"highest_filled": -6.28, "lowest_empty": -1.99, "shares_of_those_on_the_adsorbate": [0.99, 0.02]}}, "HSE06": {"clean_slab_over_the_whole_zone": {"highest_filled": -9.29, "lowest_empty": -1.64}, "free_adsorbate": {"highest_filled": -6.83}, "with_the_adsorbate_on_the_mesh": {"highest_filled": -6.79, "lowest_empty": -1.71, "shares_of_those_on_the_adsorbate": [0.99, 0.02]}}}, "runs_below": "They are those on the slab with its adsorbate, and any that ran out of memory. The references' had like inputs, and are left out with their warnings. The first steps were stopped after six on purpose, which the DFT code can call a failure.", "run_times": ["search for poses with the learned potential PET-MAD-S 1.6.0 and D3 (156 atoms): 1,908 s on 16 vCPUs (AMD EPYC).", "r²SCAN+rVV10 first steps from several poses in the DFT code, 3 runs (156 atoms): 472 to 907 s each on 8 vCPUs (Intel Xeon).", "r²SCAN+rVV10 relaxation, 4 runs (156 atoms): 54 to 438 s each on 8 vCPUs (AMD EPYC, Intel Xeon).", "r²SCAN+rVV10 single point, 2 runs (156 atoms): 165 to 202 s each on 8 vCPUs (AMD EPYC, Intel Xeon).", "rev-vdW-DF2 and RPBE single points (156 atoms): 44 s on 8 vCPUs (AMD EPYC).", "HSE06 single point (156 atoms): 244 s on 8 vCPUs (AMD EPYC).", "run in the DFT code that needed more memory: 349 s on 8 vCPUs (AMD EPYC).", "ωB97M-V single point (156 atoms): 399 s on 16 vCPUs (AMD EPYC)."]}